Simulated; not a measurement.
{"material": "amorphous Si₂₂Se₇₈", "family": "infrared chalcogenide glasses", "design": {"base": "Se", "second": "Si", "second_percent": 22, "third": null, "third_percent": 0, "fourth": null, "fourth_percent": 0}, "nominal_atomic_percent": {"Se": 78.0, "Si": 22.0}, "method": "One cell of this glass, which learned potentials quenched from the melt and DFT then relaxed. One cell's values scatter about the glass's. The melts were cooled under a load, which was chosen to bring six trial glasses near their measured densities. So fast a quench leaves more disorder than a real glass has, and the composition may really crystallise or unmix. VASP then calculated the cells in r²SCAN+rVV10 at one k-point, without spin. A cell counts as relaxed if no force is over 0.15 eV/Å. A learned potential proposes how the ions follow a strain or a field, and directions in which it slides are pinned. That can leave one cell's modulus a fifth too high. The moduli are Voigt's averages, an upper bound. Neighbours are counted within 0.4 Å of the sum of their covalent radii but not across four-membered rings, and their means are over the atoms. The mean bond length averages each kind of bond's median. The formation energy is from the elements' crystals and molecules, whose runs had their own cutoff and k-meshes, with no correction. The electrons' responses are plain r²SCAN's. The spectrum is of independent electrons on a finer mesh, with the empty bands raised by HSE06's shift. Tauc's line is fitted where α is 100,000 to 400,000 per cm. The index is at 1550 nm, from that spectrum alone. The index leaves out the defects' absorption, below the Tauc gap or under 0.25 eV in r²SCAN. A nearly gapless cell's index can be a fifth from the others'.", "check_against_measurements": {"summary": "Against measurements on chalcogenide films and glasses, this method's mean error, and its root-mean-square error in a change, were: density 3% low and 4% (32 cases, and 1 with no value); Young's modulus 14% low and 20% (32 cases); index 7% high and 11% (18 cases); dielectric constant κ 4% high and 24% (8 cases, and 2 with no value); Tauc gap 22% low and 29% (27 cases). Over amorphous materials of all sorts, they were 1% high and 2% for 50 bond lengths, and 1% high and 13% for 53 coordination numbers. Between like materials the Tauc gap did no better than predicting no change. There were too few cases to judge dielectric constant κ. No formation energy or thermal conductivity was compared.", "properties": {"density": {"bar": "met", "least_change_taken_as_resolved": "10%"}, "Young's modulus": {"bar": "missed, with an error in a change of 20%, against a bar of 13% and 44% for predicting no change", "least_change_taken_as_resolved": "22%"}, "refractive index": {"bar": "missed, with an error in a change of 11%, against a bar of 3.5% and 22% for predicting no change", "least_change_taken_as_resolved": "13%"}, "mean bond length": {"bar": "missed, with an error in a change of 2.7% among films, against a bar of 2% and 22% for predicting no change", "least_change_taken_as_resolved": "4%"}, "mean coordination number": {"bar": "missed, with an error in a change of 13% (15% among films), against a bar of 10% and 69% for predicting no change", "least_change_taken_as_resolved": "17%"}}, "failed": {"Tauc gap, between like materials": "an error in a change of 29%, against a bar of 9% and 24% for predicting no change"}}, "atoms_in_the_cell": {"Se": 78, "Si": 22}, "density_g_per_cm3": 3.628, "youngs_modulus_gpa": 12.47, "mean_coordination": 2.44, "mean_bond_length_angstrom": 2.308, "formation_energy_ev_per_atom": -0.255, "bulk_modulus_gpa": 9.496, "shear_modulus_gpa": 4.867, "failures": [], "structure_from_the_learned_potential": {"cubic_cell_side_angstrom": 14.534, "positions_angstrom": {"Se": [[5.703, 3.518, 7.312], [11.086, 10.395, 4.672], [5.07, 1.8, 8.781], [1.478, 6.22, 2.58], [6.918, 13.83, 14.455], [8.701, 2.175, 8.86], [2.516, 4.74, 6.148], [6.735, 7.565, 2.528], [4.753, 9.038, 8.153], [14.291, 6.353, 7.314], [6.677, 6.44, 6.018], [4.894, 5.234, 0.399], [9.434, 2.119, 0.659], [8.818, 12.181, 6.798], [2.807, 2.415, 9.219], [0.127, 0.462, 10.45], [3.792, 14.476, 11.548], [5.081, 11.007, 11.632], [9.464, 5.147, 2.556], [14.484, 13.607, 13.997], [5.618, 6.019, 3.954], [3.365, 9.278, 2.014], [13.827, 5.155, 10.981], [4.353, 3.362, 5.432], [14.05, 11.959, 5.068], [4.364, 13.259, 2.877], [8.844, 13.906, 11.545], [4.508, 12.558, 7.905], [6.162, 1.967, 2.074], [9.623, 4.941, 4.898], [10.232, 8.855, 1.625], [11.498, 12.339, 0.951], [0.541, 1.592, 6.054], [11.87, 3.413, 7.14], [5.8, 10.293, 4.817], [12.034, 7.189, 7.524], [13.706, 9.666, 13.831], [8.134, 5.755, 13.335], [1.675, 6.729, 13.554], [7.81, 13.278, 3.501], [2.433, 6.239, 9.897], [12.447, 12.096, 11.638], [1.621, 4.062, 1.65], [2.432, 9.702, 5.322], [7.138, 13.375, 9.965], [10.947, 8.859, 10.793], [11.008, 2.321, 11.784], [14.157, 9.267, 1.625], [1.47, 11.52, 11.17], [12.205, 10.989, 8.065], [3.132, 12.299, 14.456], [6.378, 2.392, 12.749], [5.112, 6.741, 7.73], [9.038, 5.764, 9.6], [0.118, 9.7, 5.206], [12.567, 6.825, 3.858], [7.369, 8.577, 10.846], [9.201, 9.209, 3.68], [10.815, 0.944, 13.701], [12.37, 3.042, 3.244], [2.302, 13.367, 8.02], [0.749, 3.709, 5.062], [5.744, 13.825, 6.347], [4.098, 9.142, 12.766], [6.415, 10.616, 0.891], [14.417, 8.812, 10.01], [0.526, 12.266, 2.922], [9.969, 1.073, 5.36], [2.108, 0.512, 4.68], [9.258, 8.531, 7.362], [0.724, 0.038, 2.859], [12.736, 5.662, 0.55], [2.42, 3.438, 12.559], [11.411, 0.003, 8.779], [9.842, 10.771, 0.347], [5.476, 5.308, 11.065], [2.524, 9.326, 7.715], [7.744, 11.466, 8.812]], "Si": [[2.711, 4.84, 14.33], [5.543, 9.493, 2.665], [13.898, 6.999, 2.0], [2.322, 0.269, 9.813], [1.437, 5.34, 11.752], [7.278, 1.539, 0.118], [10.473, 1.629, 7.513], [6.286, 14.211, 2.079], [10.99, 3.095, 5.059], [5.868, 12.548, 4.444], [11.752, 5.156, 2.553], [4.243, 10.327, 0.185], [14.497, 13.122, 11.759], [12.388, 8.908, 9.021], [6.159, 4.63, 13.131], [7.506, 6.323, 11.202], [9.961, 0.924, 10.302], [3.321, 12.344, 12.186], [9.211, 8.044, 9.625], [10.353, 10.517, 6.818], [13.007, 11.851, 13.867], [0.24, 6.619, 9.483]]}}, "structure_relaxed_by_dft": {"cubic_cell_side_angstrom": 14.584, "positions_angstrom": {"Se": [[5.607, 3.541, 7.359], [11.148, 10.439, 4.642], [4.973, 1.804, 8.804], [1.64, 6.344, 2.671], [7.078, 13.898, 14.572], [8.645, 2.231, 9.15], [2.492, 4.869, 6.153], [6.713, 7.635, 2.608], [4.717, 9.075, 8.235], [14.318, 6.273, 7.495], [6.668, 6.514, 6.114], [5.078, 5.282, 0.32], [9.448, 2.244, 0.594], [8.86, 12.214, 6.759], [2.725, 2.444, 9.3], [0.084, 0.386, 10.521], [3.816, 14.523, 11.464], [5.182, 11.039, 11.586], [9.57, 5.351, 2.533], [0.009, 13.485, 14.044], [5.536, 6.192, 4.056], [3.403, 9.42, 1.946], [13.944, 5.208, 11.209], [4.29, 3.442, 5.445], [14.175, 11.829, 5.007], [4.364, 13.363, 2.85], [8.781, 13.802, 11.531], [4.34, 12.541, 7.84], [6.108, 2.012, 2.034], [9.646, 5.207, 4.891], [10.238, 8.788, 1.652], [11.56, 12.228, 0.889], [0.614, 1.685, 6.045], [11.732, 3.509, 7.22], [5.783, 10.393, 4.822], [12.112, 7.216, 7.569], [13.843, 9.553, 13.916], [8.238, 5.691, 13.192], [1.795, 6.763, 13.738], [7.785, 13.41, 3.595], [2.452, 6.367, 10.053], [12.573, 11.99, 11.656], [1.875, 4.157, 1.839], [2.435, 9.521, 5.338], [7.133, 13.377, 9.876], [10.921, 8.912, 10.755], [11.32, 1.869, 11.885], [14.173, 9.273, 1.703], [1.562, 11.518, 11.167], [12.274, 11.043, 8.053], [3.319, 12.464, 14.408], [6.396, 2.338, 12.759], [5.094, 6.77, 7.807], [9.077, 5.8, 9.475], [0.126, 9.547, 5.116], [12.725, 6.779, 3.98], [7.376, 8.567, 10.772], [9.205, 9.303, 3.674], [10.719, 0.754, 13.868], [12.265, 3.027, 3.377], [2.191, 13.467, 7.966], [0.667, 3.824, 5.115], [5.669, 13.861, 6.402], [4.195, 9.226, 12.799], [6.518, 10.685, 0.898], [14.417, 8.865, 10.104], [0.625, 12.283, 2.882], [9.585, 1.355, 5.483], [2.112, 0.65, 4.566], [9.323, 8.581, 7.287], [0.58, 0.004, 2.891], [12.956, 5.608, 0.661], [2.531, 3.485, 12.668], [11.305, 0.037, 8.682], [9.9, 10.665, 0.297], [5.533, 5.235, 10.993], [2.48, 9.294, 7.744], [7.713, 11.466, 8.708]], "Si": [[2.855, 4.87, 14.466], [5.564, 9.602, 2.665], [14.057, 6.997, 2.108], [2.261, 0.264, 9.805], [1.528, 5.4, 11.914], [7.296, 1.578, 0.119], [10.288, 1.768, 7.618], [6.312, 14.313, 2.103], [10.828, 3.245, 5.143], [5.821, 12.646, 4.466], [11.852, 5.176, 2.629], [4.354, 10.453, 0.142], [0.011, 13.071, 11.797], [12.429, 8.968, 9.039], [6.237, 4.59, 13.065], [7.539, 6.304, 11.097], [9.96, 0.806, 10.375], [3.422, 12.385, 12.132], [9.229, 8.082, 9.534], [10.429, 10.572, 6.787], [13.113, 11.725, 13.89], [0.236, 6.654, 9.654]]}}, "run_times": ["melt and quench on a learned NEP in LAMMPS, and an anneal on PET-MAD-S 1.6, 6 runs (100 atoms): 1,118 to 1,559 s each on 4 vCPUs (AMD EPYC).", "r²SCAN+rVV10 relaxation in VASP, 6 runs (100 atoms): 556 to 1,895 s each on 16 vCPUs (AMD EPYC).", "r²SCAN response to a field in VASP, 4 runs (100 atoms): 991 to 2,544 s each on 16 vCPUs (AMD EPYC, Intel Xeon).", "r²SCAN+rVV10 force constants in VASP, 4 runs (100 atoms): 548 to 1,164 s each on 16 vCPUs (AMD EPYC, Intel Xeon).", "r²SCAN+rVV10 elastic constants in VASP, 6 runs (100 atoms): 873 to 1,424 s each on 16 vCPUs (AMD EPYC).", "HSE06 levels in VASP, 4 runs (100 atoms): 132 to 187 s each on 16 vCPUs (AMD EPYC, Intel Xeon).", "r²SCAN optical spectrum in VASP, 4 runs (100 atoms): 387 to 1,063 s each on 16 vCPUs (AMD EPYC, Intel Xeon)."]}